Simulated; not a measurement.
{"formula": "TiOCl", "space_group": "Pmmn", "property": "relaxed structure and ground state", "method": {"name": "HSEsol", "program": "dft", "in_general": "The crystal is relaxed with density functional theory in a plane-wave PAW code, using HSEsol, a hybrid of PBEsol with a quarter of exact exchange at short range, with spin. DFT starts from a learned potential's guess (PET-MAD or PET-OMat) where that lies near the starting structure, and from the starting structure too where the guess goes far. A few collinear magnetic orders are tried wherever a moment survives, and the relaxation keeps the starting symmetry unless such an order lowers it. All this is at 0 K, for perfectly ordered crystals, without zero-point energy, spin–orbit coupling, a Hubbard U or long-range dispersion forces. Here r²SCAN relaxes each crystal first and searches its magnetic orders. HSEsol then relaxes it again on a coarser k-mesh, and its energy is corrected to the usual mesh by the change that r²SCAN shows between the two. In HSE06, where we tested it, that leaves an error of about 2 meV per atom in an insulator, and up to 20 in a metal. Where both functionals give a crystal no moments and a gap of over 0.15 eV, and r²SCAN shows that the coarser mesh displaces its structure, that is corrected in the same way.", "caveats": ["HSEsol keeps HSE06's screening length, which HSE06's authors chose partly by its agreement with 13 solids' measured band gaps, and this crystal may have been among them."]}, "values": {"volume_Å3_per_atom": 17.83, "density_g_per_cm3": 3.08, "formation_energy_eV_per_atom": -2.66, "band_gap_eV": 2.09, "least_direct_gap_eV": 2.14, "magnetic_order": "antiferromagnetic", "net_spin_moment_μB_per_formula_unit": 0.0, "largest_atomic_spin_moment_μB": 0.66}, "structure": {"origin_choice": 2, "cell": {"a": 3.355, "b": 3.751, "c": 8.5}, "sites": [["Ti", "2a", 0.25, 0.25, 0.1111], ["O", "2b", 0.25, 0.75, 0.051], ["Cl", "2b", 0.25, 0.75, 0.689]], "relaxed_in": "HSEsol", "starting_structure": "a measured one from the Crystallography Open Database", "before_relaxation": {"space_group": "Pmmn", "origin_choice": 2, "cell": {"a": 3.361, "b": 3.786, "c": 8.045}, "sites": [["Ti", "2a", 0.25, 0.25, 0.1193], ["O", "2b", 0.25, 0.75, 0.0554], ["Cl", "2b", 0.25, 0.75, 0.668]]}}, "measured": ["Measured at an unlisted temperature: a = 3.361 Å, b = 3.786 Å and c = 8.045 Å (Zhurnal Neorganicheskoi Khimii 35, 1945, 1990; COD 1534961). The relaxed volume is 4.5% larger. In the measured cell, the relaxed fractional coordinates put every atom within 0.17 Å of its measured place."], "notes_on_the_results": {"notes": ["Relaxed TiOCl: space group Pmmn, 6 atoms in the primitive cell, 17.83 Å³ per atom, 3.08 g/cm³", "Neighbours: Ti has 4 O (2 at 1.94 and 2 at 2.17 Å) and 2 Cl at 2.39 Å [TiO₄Cl₂ octahedron, uneven bonds, angles 80 to 101°]. O has 4 Ti (2 at 1.94 and 2 at 2.17 Å). Cl has 2 Ti at 2.39 Å (89° apart). The shortest Ti–Ti distance is 3.15 Å.", "The strongest bonds, judged by their lengths, form layers, and the shortest contact between those is Cl–Cl at 4.08 Å.", "DFT ends in this structure both from the starting structure and from a learned potential's guess. Those two relaxations were in r²SCAN, from whose result HSEsol went on.", "Formation energy: −2.660 eV per atom, from ω-Ti (space group P6/mmm, ferrimagnetic in the lowest state that our search found in HSEsol, unlike the real metal; HSEsol puts this form 27 meV per atom lower than hcp Ti), O₂ molecules and Cl₂ molecules.", "Magnetism: antiferromagnetic, with no net moment. Spins are opposed in half of the Ti–Ti pairs at 3.15 Å and in all at 3.36 Å. The spins form alternating (102) layers, 2.6 Å apart. The pairs that O bridges at over 140° are Ti–O–Ti at 3.75 Å (150°), all parallel. The moments within atomic spheres, whose radii are about 0.4 of each atom's shortest bond and so grow with it, are Ti ±0.66 μB. r²SCAN searched the magnetic orders from 14 collinear starts, and its best with opposed spins was then relaxed in HSEsol, as were parallel spins. In HSEsol it lies 18.9 meV per Ti below them. In r²SCAN itself, the best order with opposed spins lies 23 meV per Ti below parallel spins. The parallel state has little or no gap there.", "r²SCAN had relaxed the crystal to 17.64 Å³ per atom.", "Band gap (HSEsol): 2.09 eV, indirect. The least direct gap is 2.14 eV. That is in the zone of the magnetic cell, which is twice as large as the crystal's primitive cell and folds its bands. On this structure r²SCAN's gap is 0.25 eV, and its least direct gap is 0.30 eV."]}, "run_times": {"this_calculation": ["r²SCAN single point, 40 runs: from 4 s (6 atoms, 168 k-points, light settings) to 25 s (6 atoms, 792 k-points, spin-polarised) on 4 vCPUs, summing to 7.7 min.", "r²SCAN single point, 3 runs (spin-polarised): from 5 s (12 atoms, 168 k-points) to 23 s (24 atoms, 54 k-points, light settings) on 16 vCPUs, summing to 50 s.", "r²SCAN relaxation, 13 runs (spin-polarised): from 6 s (6 atoms, 336 k-points, 6 steps) to 1.9 min (12 atoms, 440 k-points, 14 steps) on 16 vCPUs, summing to 5.7 min.", "r²SCAN relaxation (6 atoms, 144 k-points, spin-polarised, 5 steps): 22 s on 4 vCPUs (Intel Xeon).", "HSEsol single point, 4 runs (spin-polarised): from 50 s (6 atoms, 108 k-points) to 4.2 min (12 atoms, 54 k-points) on 16 vCPUs, summing to 8.2 min.", "PBEsol+U single point, 4 runs (spin-polarised): from 6 s (6 atoms, 24 k-points) to 8 s (12 atoms, 18 k-points) on 4 vCPUs (Intel Xeon), summing to 29 s.", "PBEsol+U search for the lowest filling of the orbitals, 2 runs (spin-polarised, light settings): 19 s (6 atoms, 24 k-points) and 51 s (12 atoms, 18 k-points) on 4 vCPUs (Intel Xeon).", "HSEsol relaxation, 2 runs (spin-polarised): 5.0 min (6 atoms, 108 k-points, 9 steps) and 23 min (12 atoms, 54 k-points, 8 steps) on 16 vCPUs.", "r²SCAN single point with band energies, 2 runs (12 atoms, 168 k-points, spin-polarised): 6 s (bands at 10 k-points) and 13 s (bands at 155 k-points) on 16 vCPUs (AMD EPYC).", "HSEsol single point with band energies (12 atoms, 36 k-points, bands at 1 k-point, spin-polarised): 94 s on 16 vCPUs (AMD EPYC).", "Together these used 13 vCPU-hours."]}}